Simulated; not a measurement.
{"material": "amorphous SiO₂/largely crystalline HfO₂ with an oxide layer of 75% Ta and 25% Cs", "family": "dipole layers between amorphous silica and largely crystalline hafnia", "design": {"dopant": "Ta", "codopant": "Cs", "share": 25}, "added_cations_1e14_per_cm2": {"Cs": 1.81, "Ta": 5.44}, "method": "Learned potentials made this structure. NEP89 quenched the two films, and PET-MAD relaxed them, and then, with every mass set to 25 u, melted the middle of the stack at 5000 K, held it at 3200 K for 4.5 ps, cooled it to 1400 K in 9 ps and then to 100 K, and relaxed it. r²SCAN at 500 eV (PAW, Γ point, dipole correction) then relaxed it for up to 12 steps, towards 0.12 eV/Å. Atoms tagged 0 stayed where the potentials put them, and those tagged 2 moved as one body. The undoped stacks' and crystalline oxides' values were calculated beforehand in the DFT code, with the same PAW files. A threshold shift is the vacuum step of a blank, which is the same stack with a layer of HfO₂, less this stack's.", "check_against_measurements": "This method missed its check: for six elements, differences between mean shifts were 0.32 V off, where 0.25 was allowed and predicting no change gives 0.44. That supports a large change's direction, and not its size. The other quantities are unchecked. No measured shift was compared for Cs.", "limits": "There is no silicon channel, gate metal or fixed charge, and the layer was put at the interface by hand. The potentials have no explicit long-range electrostatics. PET-MAD's energies favour large dipoles more than r²SCAN's do, so it probably exaggerates differences between layers. The slab's free faces can set its gap. The melt's height is fixed by an assumed volume for each oxide, which the added thickness mostly repeats.", "note": "This is one small glass. Its step scatters from glass to glass by 0.6 to 1.2 V, depending on the layer, so only the mean of many is a prediction. A state's shares are as the DFT code divides it among the atoms, and another division would give other shares.", "zero_of_the_shifts": "The blank only adds HfO₂ to HfO₂, which should shift nothing, yet its vacuum step lies 0.26 ± 0.05 V from that of the stack with no layer, for an unknown cause. So the zero of these shifts is unsure by about that much, and those from the blank were mostly more negative than the measured ones.", "threshold_shift_of_all_cells_V": {"mean": -0.837, "standard_error": 0.093, "cells": 128, "mean_from_the_stack_with_no_layer": -0.572}, "r2SCAN": {"vacuum_step_hafnia_less_silica_eV": -0.169, "slab_gap_eV": 3.562, "highest_filled_state_shares": {"O": 0.95, "Si": 0.0, "Hf": 0.05, "Ta": 0.0, "Cs": 0.0}, "lowest_empty_state_shares": {"O": 0.36, "Si": 0.01, "Hf": 0.04, "Ta": 0.58, "Cs": 0.0}, "threshold_shift_V": -1.39, "largest_force_left_eV_per_angstrom": 0.119, "dopants": {"Cs": {"effective_coordination_number": 8.15, "oxygen_bond_angstrom": 3.266, "share_of_its_oxygens_on_Si": 0.43, "share_of_its_oxygens_on_Hf": 0.43}, "Ta": {"effective_coordination_number": 4.88, "oxygen_bond_angstrom": 1.937, "share_of_its_oxygens_on_Si": 0.28, "share_of_its_oxygens_on_Hf": 0.48}}, "Si_O_Si_bridges": 45, "oxygens_on_one_Si": 6, "O_O_bonds": 0}, "structure_from_the_learned_potentials": {"cell_angstrom": [10.5, 10.5, 30.0], "elements": "O O Si O O O O Si Si O O Si O O O Si O O Si Si Si O O Si O O O Si O O Si Si O O O O O Si Si O O O Si Si O O Si O O Si O O O O O O O O O Si O Si Si O O O O Si Si O O Si O Hf O Hf O Hf Hf O O Hf Hf O O O O Hf O O O O O O O Hf O Hf O Hf O Hf O O Hf O O Hf O O O Hf O Hf O O O O O Hf O O O Hf O O O O Hf Hf O Hf Hf Hf O O O Hf O O O O O Hf Ta O O Cs Ta Ta O Ta O O O Cs O Ta O O O O O O O O Ta O", "tags": "011101000101001110010010000011001100010010101110111010100001101011110111112211121121222211222112111112122111222222221111121112121221121222211222111111111111111111111111", "positions_angstrom": [[2.293, 9.936, 7.243], [9.114, 2.497, 12.588], [6.016, 10.155, 12.242], [2.89, 4.793, 11.33], [10.026, 10.475, 7.449], [7.291, 7.669, 14.742], [7.614, 9.796, 6.14], [3.198, 8.731, 6.649], [0.568, 2.601, 8.716], [4.73, 0.68, 12.445], [9.346, 1.275, 5.352], [3.537, 0.726, 11.312], [1.461, 1.271, 8.724], [9.196, 4.045, 5.483], [6.017, 4.709, 13.195], [5.207, 5.551, 9.396], [7.423, 9.707, 13.0], [6.15, 9.936, 8.295], [1.002, 10.329, 8.143], [6.876, 5.356, 11.952], [3.392, 6.002, 7.525], [3.493, 7.612, 7.802], [8.365, 4.838, 11.949], [0.441, 7.893, 5.849], [5.853, 1.203, 6.334], [0.282, 7.858, 7.49], [1.754, 5.787, 7.592], [6.083, 5.442, 6.791], [6.565, 0.095, 10.762], [4.188, 0.376, 9.866], [0.398, 6.431, 8.301], [9.341, 2.633, 6.272], [6.121, 4.869, 10.554], [2.988, 2.228, 11.222], [2.081, 8.043, 5.577], [0.166, 2.857, 7.174], [4.703, 9.292, 6.167], [2.093, 3.507, 10.9], [6.062, 10.117, 6.679], [10.09, 9.16, 5.268], [9.629, 4.567, 17.271], [6.029, 2.026, 8.794], [3.419, 6.304, 11.513], [9.2, 10.286, 6.043], [0.902, 9.456, 9.516], [1.546, 3.694, 9.389], [0.85, 9.807, 11.085], [9.614, 5.577, 7.705], [10.455, 0.578, 11.471], [4.668, 5.164, 13.955], [9.793, 2.419, 9.756], [6.267, 6.156, 8.234], [7.005, 6.968, 12.191], [4.55, 5.86, 6.324], [2.345, 10.172, 11.671], [10.116, 6.56, 5.337], [7.469, 5.895, 6.018], [5.995, 3.833, 6.795], [8.076, 2.392, 7.252], [5.748, 0.525, 9.423], [5.315, 8.75, 12.81], [9.087, 5.544, 6.128], [10.034, 2.107, 11.34], [3.85, 4.76, 8.495], [0.101, 8.534, 11.782], [2.173, 7.293, 11.498], [4.409, 6.672, 10.289], [0.566, 7.003, 11.43], [6.465, 2.39, 7.277], [0.708, 3.256, 11.755], [0.275, 6.532, 9.895], [6.816, 8.157, 13.294], [6.32, 4.675, 21.118], [7.864, 0.684, 20.64], [4.631, 0.534, 22.723], [8.123, 1.796, 24.302], [1.082, 4.854, 18.94], [1.151, 6.05, 20.597], [2.878, 3.416, 19.339], [6.369, 2.947, 24.731], [4.915, 5.037, 19.078], [8.232, 0.392, 17.388], [9.87, 4.381, 23.2], [9.68, 1.857, 20.459], [4.631, 5.784, 22.717], [9.876, 0.505, 24.676], [1.12, 0.539, 22.718], [4.625, 7.043, 24.299], [1.129, 9.926, 19.094], [9.466, 9.279, 17.144], [9.879, 8.196, 24.729], [8.127, 8.512, 22.916], [4.628, 8.51, 22.91], [6.271, 9.984, 21.131], [4.26, 10.054, 18.938], [4.624, 1.796, 24.302], [6.287, 2.029, 20.968], [4.87, 6.206, 20.737], [8.227, 9.839, 19.195], [6.325, 3.33, 19.402], [7.661, 1.641, 15.788], [1.121, 1.796, 24.301], [1.018, 7.402, 18.638], [1.12, 3.263, 22.909], [1.123, 7.047, 24.296], [3.013, 7.178, 20.521], [10.054, 4.635, 21.022], [10.013, 3.41, 19.173], [6.38, 0.505, 24.674], [4.623, 3.258, 22.907], [2.873, 5.754, 24.661], [9.876, 9.633, 23.202], [8.119, 5.789, 22.718], [2.872, 4.377, 23.197], [8.121, 3.262, 22.911], [1.115, 5.787, 22.716], [2.872, 1.902, 20.845], [2.834, 4.642, 20.98], [6.539, 7.15, 20.451], [9.904, 8.74, 19.311], [2.838, 9.844, 21.064], [2.874, 8.194, 24.727], [0.748, 4.006, 14.348], [4.6, 0.736, 20.563], [4.547, 2.355, 19.031], [6.374, 5.754, 24.675], [9.9, 7.185, 20.726], [6.374, 8.196, 24.732], [2.838, 8.772, 19.248], [6.379, 9.629, 23.205], [8.131, 0.538, 22.72], [1.078, 0.834, 20.596], [8.173, 5.998, 20.55], [6.372, 4.381, 23.201], [8.133, 4.344, 19.381], [9.871, 2.948, 24.729], [2.874, 0.504, 24.669], [8.125, 7.044, 24.303], [2.872, 2.945, 24.727], [3.451, 4.353, 17.196], [9.944, 9.884, 21.088], [1.126, 8.513, 22.905], [9.87, 5.755, 24.671], [2.877, 9.629, 23.202], [2.267, 3.944, 15.59], [3.678, 3.912, 14.264], [8.86, 7.061, 18.403], [1.91, 8.382, 14.588], [7.924, 7.877, 16.622], [0.078, 6.194, 17.298], [9.36, 2.204, 17.534], [9.75, 4.259, 13.218], [2.008, 2.295, 16.129], [6.547, 6.706, 17.26], [1.25, 2.298, 19.056], [4.709, 1.049, 16.282], [6.947, 9.477, 16.693], [4.798, 5.912, 17.289], [4.009, 6.319, 13.008], [1.512, 5.744, 16.203], [3.824, 7.348, 17.835], [8.589, 4.246, 14.71], [7.23, 1.567, 18.762], [6.617, 3.856, 17.172], [0.105, 5.958, 12.546], [9.63, 7.03, 15.919], [8.196, 3.323, 16.369], [4.805, 5.921, 15.367]]}, "structure_after_r2SCAN": {"cell_angstrom": [10.5, 10.5, 30.0], "elements": "O O Si O O O O Si Si O O Si O O O Si O O Si Si Si O O Si O O O Si O O Si Si O O O O O Si Si O O O Si Si O O Si O O Si O O O O O O O O O Si O Si Si O O O O Si Si O O Si O Hf O Hf O Hf Hf O O Hf Hf O O O O Hf O O O O O O O Hf O Hf O Hf O Hf O O Hf O O Hf O O O Hf O Hf O O O O O Hf O O O Hf O O O O Hf Hf O Hf Hf Hf O O O Hf O O O O O Hf Ta O O Cs Ta Ta O Ta O O O Cs O Ta O O O O O O O O Ta O", "tags": "011101000101001110010010000011001100010010101110111010100001101011110111112211121121222211222112111112122111222222221111121112121221121222211222111111111111111111111111", "positions_angstrom": [[2.293, 9.936, 7.243], [9.12, 2.547, 12.572], [6.041, 10.179, 12.198], [2.877, 4.842, 11.275], [10.026, 10.475, 7.449], [7.334, 7.671, 14.615], [7.614, 9.796, 6.14], [3.198, 8.731, 6.649], [0.568, 2.601, 8.716], [4.752, 0.697, 12.427], [9.346, 1.275, 5.352], [3.555, 0.759, 11.298], [1.461, 1.271, 8.724], [9.196, 4.045, 5.483], [6.087, 4.741, 13.108], [5.208, 5.544, 9.381], [7.449, 9.732, 12.933], [6.15, 9.936, 8.295], [1.002, 10.329, 8.143], [6.946, 5.366, 11.857], [3.392, 6.002, 7.525], [3.493, 7.612, 7.802], [8.438, 4.858, 11.783], [0.441, 7.893, 5.849], [5.853, 1.203, 6.334], [0.282, 7.858, 7.49], [1.754, 5.787, 7.592], [6.083, 5.442, 6.791], [6.594, 0.155, 10.737], [4.197, 0.358, 9.861], [0.398, 6.431, 8.301], [9.341, 2.633, 6.272], [6.123, 4.844, 10.508], [3.052, 2.275, 11.17], [2.081, 8.043, 5.577], [0.166, 2.857, 7.174], [4.703, 9.292, 6.167], [2.114, 3.53, 10.862], [6.062, 10.117, 6.679], [10.09, 9.16, 5.268], [9.679, 4.747, 17.093], [6.029, 2.026, 8.794], [3.428, 6.344, 11.452], [9.2, 10.286, 6.043], [0.918, 9.461, 9.512], [1.557, 3.7, 9.354], [0.852, 9.847, 11.075], [9.614, 5.577, 7.705], [10.437, 0.608, 11.43], [4.739, 5.211, 13.855], [9.788, 2.449, 9.742], [6.267, 6.156, 8.234], [7.063, 6.987, 12.063], [4.55, 5.86, 6.324], [2.337, 10.241, 11.665], [10.116, 6.56, 5.337], [7.469, 5.895, 6.018], [5.995, 3.833, 6.795], [8.076, 2.392, 7.252], [5.75, 0.532, 9.414], [5.354, 8.749, 12.69], [9.087, 5.544, 6.128], [10.034, 2.144, 11.33], [3.85, 4.76, 8.495], [0.115, 8.571, 11.77], [2.195, 7.349, 11.44], [4.422, 6.695, 10.23], [0.589, 7.05, 11.407], [6.465, 2.39, 7.277], [0.742, 3.257, 11.722], [0.279, 6.55, 9.886], [6.866, 8.166, 13.176], [6.378, 4.886, 20.925], [7.916, 0.882, 20.444], [4.69, 0.741, 22.526], [8.182, 2.003, 24.105], [1.108, 5.08, 18.745], [1.214, 6.258, 20.419], [2.937, 3.602, 19.166], [6.428, 3.154, 24.534], [4.945, 5.215, 18.924], [8.281, 0.574, 17.19], [9.928, 4.589, 23.002], [9.727, 2.048, 20.272], [4.689, 5.991, 22.52], [9.935, 0.712, 24.479], [1.179, 0.746, 22.521], [4.684, 7.25, 24.102], [1.199, 10.137, 18.882], [9.531, 9.466, 16.967], [9.938, 8.404, 24.532], [8.185, 8.719, 22.718], [4.687, 8.718, 22.713], [6.325, 10.18, 20.92], [4.317, 10.24, 18.725], [4.683, 2.003, 24.105], [6.356, 2.231, 20.789], [4.932, 6.424, 20.564], [8.289, 10.033, 18.994], [6.364, 3.522, 19.236], [7.679, 1.867, 15.619], [1.18, 2.004, 24.103], [1.092, 7.614, 18.425], [1.179, 3.47, 22.712], [1.181, 7.254, 24.098], [3.075, 7.379, 20.329], [10.104, 4.837, 20.824], [10.06, 3.606, 19.004], [6.439, 0.713, 24.476], [4.682, 3.465, 22.71], [2.932, 5.961, 24.464], [9.935, 9.841, 23.005], [8.178, 5.996, 22.521], [2.931, 4.584, 22.999], [8.18, 3.469, 22.714], [1.174, 5.994, 22.518], [2.93, 2.097, 20.648], [2.876, 4.844, 20.789], [6.602, 7.349, 20.25], [9.975, 8.947, 19.112], [2.902, 10.041, 20.86], [2.932, 8.401, 24.53], [0.75, 4.03, 14.293], [4.663, 0.922, 20.36], [4.604, 2.536, 18.855], [6.433, 5.961, 24.478], [9.962, 7.382, 20.523], [6.432, 8.403, 24.535], [2.894, 8.974, 19.06], [6.438, 9.836, 23.007], [8.19, 0.746, 22.523], [1.132, 1.034, 20.399], [8.229, 6.19, 20.364], [6.431, 4.588, 23.004], [8.175, 4.531, 19.185], [9.93, 3.155, 24.532], [2.932, 0.712, 24.472], [8.184, 7.251, 24.106], [2.931, 3.153, 24.53], [3.473, 4.517, 17.068], [10.021, 10.077, 20.88], [1.184, 8.721, 22.708], [9.929, 5.962, 24.474], [2.935, 9.837, 23.005], [2.326, 4.044, 15.489], [3.734, 3.97, 14.159], [8.939, 7.24, 18.209], [2.023, 8.516, 14.548], [8.018, 8.037, 16.456], [0.176, 6.358, 17.134], [9.392, 2.388, 17.364], [9.771, 4.328, 13.162], [2.084, 2.409, 16.059], [6.602, 6.919, 17.139], [1.291, 2.511, 18.886], [4.774, 1.162, 16.091], [7.043, 9.646, 16.432], [4.89, 6.074, 17.146], [4.061, 6.358, 12.918], [1.572, 5.895, 15.996], [3.888, 7.515, 17.641], [8.576, 4.45, 14.595], [7.251, 1.741, 18.563], [6.597, 4.081, 17.023], [0.142, 6.01, 12.523], [9.727, 7.221, 15.754], [8.194, 3.528, 16.258], [4.903, 6.008, 15.234]]}, "run_times": ["melt and quench of 2 cells with the learned potential PET-MAD, 64 runs (168 atoms): 2,110 to 6,771 s each on 4 vCPUs (AMD EPYC, Intel Xeon).", "r²SCAN relaxation, 128 runs (168 atoms): 144 to 1,174 s each on 16 vCPUs (AMD EPYC, Intel Xeon).", "HSE06 single point, 4 runs (168 atoms): 467 to 1,101 s each on 16 vCPUs (AMD EPYC)."]}